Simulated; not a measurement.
{"material": "amorphous SiO₂/largely crystalline HfO₂ with an oxide layer of 75% Ag and 25% Be", "family": "dipole layers between amorphous silica and largely crystalline hafnia", "design": {"dopant": "Be", "codopant": "Ag", "share": 75}, "added_cations_1e14_per_cm2": {"Ag": 5.44, "Be": 1.81}, "method": "Learned potentials made this structure. NEP89 quenched the two films, and PET-MAD relaxed them, and then, with every mass set to 25 u, melted the middle of the stack at 5000 K, held it at 3200 K for 4.5 ps, cooled it to 1400 K in 9 ps and then to 100 K, and relaxed it. r²SCAN at 500 eV (PAW, Γ point, dipole correction) then relaxed it for up to 12 steps, towards 0.12 eV/Å. Atoms tagged 0 stayed where the potentials put them, and those tagged 2 moved as one body. The undoped stacks' and crystalline oxides' values were calculated beforehand in the DFT code, with the same PAW files. A threshold shift is the vacuum step of a blank, which is the same stack with a layer of HfO₂, less this stack's.", "check_against_measurements": "This method missed its check: for six elements, differences between mean shifts were 0.32 V off, where 0.25 was allowed and predicting no change gives 0.44. That supports a large change's direction, and not its size. The other quantities are unchecked. No measured shift was compared for Ag. No measured shift was compared for Be.", "limits": "There is no silicon channel, gate metal or fixed charge, and the layer was put at the interface by hand. The potentials have no explicit long-range electrostatics. PET-MAD's energies favour large dipoles more than r²SCAN's do, so it probably exaggerates differences between layers. The slab's free faces can set its gap. The melt's height is fixed by an assumed volume for each oxide, which the added thickness mostly repeats.", "note": "This is one small glass. Its step scatters from glass to glass by 0.6 to 1.2 V, depending on the layer, so only the mean of many is a prediction. A state's shares are as the DFT code divides it among the atoms, and another division would give other shares.", "zero_of_the_shifts": "The blank only adds HfO₂ to HfO₂, which should shift nothing, yet its vacuum step lies 0.26 ± 0.05 V from that of the stack with no layer, for an unknown cause. So the zero of these shifts is unsure by about that much, and those from the blank were mostly more negative than the measured ones.", "threshold_shift_of_all_cells_V": {"mean": -0.872, "standard_error": 0.078, "cells": 122, "mean_from_the_stack_with_no_layer": -0.612}, "r2SCAN": {"vacuum_step_hafnia_less_silica_eV": -1.534, "slab_gap_eV": 2.407, "highest_filled_state_shares": {"Si": 0.02, "O": 0.4, "Hf": 0.01, "Ag": 0.57, "Be": 0.0}, "lowest_empty_state_shares": {"Si": 0.02, "O": 0.45, "Hf": 0.15, "Ag": 0.38, "Be": 0.0}, "threshold_shift_V": -0.093, "largest_force_left_eV_per_angstrom": 0.153, "dopants": {"Ag": {"effective_coordination_number": 2.98, "oxygen_bond_angstrom": 2.28, "share_of_its_oxygens_on_Si": 0.67, "share_of_its_oxygens_on_Hf": 0.56}, "Be": {"effective_coordination_number": 2.97, "oxygen_bond_angstrom": 1.544, "share_of_its_oxygens_on_Si": 0.0, "share_of_its_oxygens_on_Hf": 1.0}}, "Si_O_Si_bridges": 44, "oxygens_on_one_Si": 8, "O_O_bonds": 0}, "structure_from_the_learned_potentials": {"cell_angstrom": [10.5, 10.5, 28.0], "elements": "Si Si O O Si O O Si O Si Si Si O O O O Si Si O O O O Si O O O O O Si O Si O O O O O Si O Si O Si O O O O O O O O O Si O Si Si Si Si O Si O O O O O Si Si O O O O O O Si O O O O O O Hf O O O O O Hf O O Hf O Hf O O Hf O O O Hf Hf O Hf Hf O O Hf O O O O Hf Hf O Hf Hf Hf O O O O Hf O O O O O O O Hf O Hf Hf O O Hf O O O O Hf Hf Hf O Hf O O Ag Ag O Ag Ag O Be Ag O O Be O Ag", "tags": "1001111011100101110100101010010110101001110001111110100011100001001110101122122121122222211111211212222112122221212111122211111121222121212111221111111111111", "positions_angstrom": [[4.792, 3.136, 13.936], [10.06, 7.42, 6.259], [2.42, 7.739, 7.397], [3.548, 8.165, 9.822], [8.894, 1.327, 11.661], [0.674, 3.52, 9.344], [6.4, 4.472, 10.548], [6.4, 3.985, 6.805], [5.984, 10.332, 10.718], [1.913, 8.705, 13.56], [6.927, 0.952, 13.851], [7.18, 6.887, 5.953], [9.618, 8.591, 7.311], [1.286, 7.909, 14.875], [2.889, 2.609, 8.322], [0.723, 9.558, 9.923], [10.403, 3.693, 10.734], [7.692, 4.75, 9.589], [6.654, 5.325, 5.863], [10.218, 2.22, 11.508], [2.307, 5.9, 5.602], [6.117, 7.909, 5.222], [4.936, 4.73, 11.154], [0.992, 3.598, 6.796], [4.005, 4.059, 10.018], [8.722, 7.001, 5.393], [9.834, 7.774, 11.141], [6.251, 1.048, 8.369], [8.091, 9.01, 7.676], [4.643, 4.035, 12.581], [3.432, 8.661, 8.248], [4.763, 8.669, 12.193], [0.771, 9.455, 12.694], [0.709, 1.144, 8.243], [8.887, 3.947, 10.264], [4.889, 4.062, 7.375], [8.41, 6.98, 11.329], [2.571, 5.163, 8.076], [4.986, 8.916, 5.847], [2.543, 7.669, 12.435], [1.65, 0.24, 9.28], [9.212, 10.262, 11.562], [0.806, 8.001, 5.355], [0.138, 6.085, 7.02], [6.625, 2.439, 6.224], [6.708, 9.948, 13.272], [7.861, 1.544, 10.411], [8.462, 6.104, 12.648], [2.256, 1.024, 10.524], [8.083, 6.299, 9.856], [3.779, 7.682, 11.364], [2.778, 10.134, 8.24], [10.434, 9.242, 11.293], [1.266, 2.675, 8.13], [3.678, 4.028, 8.442], [6.469, 0.862, 6.745], [4.522, 6.266, 11.297], [6.24, 9.224, 11.914], [5.672, 1.863, 13.408], [7.447, 4.266, 8.005], [7.717, 10.283, 6.688], [4.834, 8.659, 7.453], [3.55, 8.438, 5.161], [7.05, 0.401, 9.622], [1.484, 5.181, 6.85], [7.299, 7.582, 7.438], [2.961, 9.803, 14.199], [7.919, 9.622, 9.15], [8.24, 1.591, 13.124], [5.354, 0.035, 5.82], [7.217, 8.098, 11.433], [2.321, 7.546, 5.783], [2.595, 9.68, 16.963], [6.934, 2.715, 17.413], [3.629, 4.351, 22.788], [6.074, 7.845, 22.836], [7.691, 9.57, 17.302], [6.394, 6.094, 21.024], [7.51, 0.846, 21.304], [7.655, 6.095, 17.137], [3.673, 6.09, 20.828], [10.175, 4.197, 18.765], [2.488, 7.883, 18.987], [8.927, 9.593, 20.827], [7.511, 4.345, 21.31], [8.881, 7.846, 22.785], [3.628, 0.846, 22.779], [2.262, 7.843, 21.306], [6.069, 0.841, 22.829], [1.214, 4.581, 17.505], [5.224, 9.412, 17.084], [0.793, 3.978, 15.684], [9.11, 9.808, 18.748], [5.5, 3.988, 15.124], [8.875, 0.848, 22.78], [3.358, 2.45, 14.328], [1.424, 7.922, 16.998], [10.175, 6.093, 22.413], [10.411, 9.026, 17.532], [2.262, 4.345, 21.31], [4.927, 9.591, 22.407], [6.392, 2.596, 21.022], [1.147, 9.594, 21.026], [6.239, 4.542, 16.885], [2.534, 4.454, 19.169], [6.073, 4.34, 22.839], [2.558, 6.105, 17.071], [8.921, 2.599, 20.828], [4.924, 6.092, 22.415], [2.259, 0.845, 21.308], [3.672, 2.601, 20.829], [8.978, 5.915, 18.71], [7.514, 7.843, 21.309], [3.741, 2.455, 18.616], [1.143, 6.093, 21.019], [7.701, 0.864, 19.087], [4.322, 1.596, 16.773], [8.022, 7.812, 19.159], [8.789, 2.633, 18.545], [8.879, 4.351, 22.785], [3.675, 9.591, 20.823], [1.142, 2.594, 21.018], [2.446, 0.74, 19.216], [5.099, 7.838, 19.102], [5.177, 6.457, 16.934], [10.256, 1.014, 18.832], [2.778, 0.863, 15.557], [9.469, 2.442, 16.731], [10.174, 9.593, 22.415], [3.853, 6.135, 18.628], [0.824, 7.841, 22.835], [0.818, 0.845, 22.837], [4.924, 2.594, 22.414], [5.001, 0.803, 19.001], [0.822, 4.341, 22.836], [4.822, 4.246, 18.266], [3.631, 7.844, 22.778], [3.826, 9.594, 18.674], [10.173, 2.594, 22.412], [6.514, 7.868, 17.679], [7.052, 0.836, 15.424], [6.32, 0.753, 17.346], [6.398, 9.592, 21.016], [8.921, 6.096, 20.827], [1.98, 2.066, 12.504], [9.409, 0.142, 15.689], [0.708, 4.665, 11.678], [0.77, 4.365, 13.672], [9.994, 6.806, 13.925], [0.898, 1.245, 15.316], [1.197, 1.348, 18.484], [4.322, 1.47, 10.892], [0.082, 6.381, 17.554], [1.901, 2.471, 17.614], [0.201, 2.54, 15.854], [7.688, 4.398, 19.17], [4.422, 8.233, 15.206]]}, "structure_after_r2SCAN": {"cell_angstrom": [10.5, 10.5, 28.0], "elements": "Si Si O O Si O O Si O Si Si Si O O O O Si Si O O O O Si O O O O O Si O Si O O O O O Si O Si O Si O O O O O O O O O Si O Si Si Si Si O Si O O O O O Si Si O O O O O O Si O O O O O O Hf O O O O O Hf O O Hf O Hf O O Hf O O O Hf Hf O Hf Hf O O Hf O O O O Hf Hf O Hf Hf Hf O O O O Hf O O O O O O O Hf O Hf Hf O O Hf O O O O Hf Hf Hf O Hf O O Ag Ag O Ag Ag O Be Ag O O Be O Ag", "tags": "1001111011100101110100101010010110101001110001111110100011100001001110101122122121122222211111211212222112122221212111122211111121222121212111221111111111111", "positions_angstrom": [[4.768, 2.992, 13.836], [10.06, 7.42, 6.259], [2.42, 7.739, 7.397], [3.578, 8.103, 9.785], [8.964, 1.385, 11.578], [0.721, 3.534, 9.345], [6.415, 4.286, 10.566], [6.4, 3.985, 6.805], [5.991, 10.445, 10.678], [1.893, 8.541, 13.424], [6.933, 0.926, 13.69], [7.18, 6.887, 5.953], [9.618, 8.591, 7.311], [1.289, 7.703, 14.701], [2.889, 2.609, 8.322], [0.713, 9.464, 9.81], [10.436, 3.795, 10.704], [7.653, 4.7, 9.582], [6.654, 5.325, 5.863], [10.252, 2.338, 11.513], [2.307, 5.9, 5.602], [6.117, 7.909, 5.222], [4.972, 4.685, 11.153], [0.992, 3.598, 6.796], [3.992, 4.096, 10.013], [8.722, 7.001, 5.393], [9.684, 7.762, 10.958], [6.251, 1.048, 8.369], [8.091, 9.01, 7.676], [4.594, 3.994, 12.558], [3.432, 8.661, 8.248], [4.725, 8.728, 12.104], [0.719, 9.219, 12.56], [0.709, 1.144, 8.243], [8.93, 4.011, 10.206], [4.889, 4.062, 7.375], [8.278, 6.984, 11.217], [2.571, 5.163, 8.076], [4.986, 8.916, 5.847], [2.605, 7.516, 12.356], [1.616, 0.197, 9.25], [9.308, 10.327, 11.476], [0.806, 8.001, 5.355], [0.138, 6.085, 7.02], [6.625, 2.439, 6.224], [6.764, 9.891, 13.147], [7.953, 1.591, 10.31], [8.295, 6.139, 12.552], [2.197, 0.941, 10.522], [7.898, 6.271, 9.79], [3.834, 7.608, 11.307], [2.778, 10.134, 8.24], [10.39, 9.172, 11.162], [1.266, 2.675, 8.13], [3.678, 4.028, 8.442], [6.469, 0.862, 6.745], [4.711, 6.264, 11.278], [6.203, 9.262, 11.78], [5.635, 1.751, 13.207], [7.447, 4.266, 8.005], [7.717, 10.283, 6.688], [4.834, 8.659, 7.453], [3.55, 8.438, 5.161], [7.096, 0.442, 9.593], [1.484, 5.181, 6.85], [7.299, 7.582, 7.438], [2.843, 9.742, 14.002], [7.938, 9.639, 9.144], [8.234, 1.608, 13.009], [5.354, 0.035, 5.82], [7.11, 8.118, 11.252], [2.321, 7.546, 5.783], [2.566, 9.458, 16.734], [6.925, 2.396, 17.275], [3.621, 4.06, 22.503], [6.066, 7.554, 22.551], [7.706, 9.292, 16.991], [6.386, 5.802, 20.738], [7.502, 0.554, 21.018], [7.734, 5.843, 16.846], [3.665, 5.799, 20.542], [10.169, 3.918, 18.496], [2.491, 7.604, 18.728], [8.919, 9.302, 20.542], [7.503, 4.053, 21.024], [8.873, 7.554, 22.499], [3.62, 0.555, 22.494], [2.254, 7.551, 21.02], [6.061, 0.55, 22.543], [1.214, 4.306, 17.243], [5.221, 9.113, 16.805], [0.8, 3.74, 15.424], [9.096, 9.507, 18.465], [5.558, 3.729, 15.032], [8.867, 0.556, 22.495], [3.344, 2.316, 14.249], [1.466, 7.65, 16.78], [10.167, 5.802, 22.128], [10.41, 8.692, 17.307], [2.254, 4.053, 21.025], [4.919, 9.3, 22.122], [6.384, 2.304, 20.736], [1.139, 9.303, 20.74], [6.331, 4.264, 16.779], [2.519, 4.109, 18.885], [6.065, 4.049, 22.554], [2.583, 5.809, 16.824], [8.913, 2.307, 20.542], [4.916, 5.8, 22.13], [2.251, 0.554, 21.023], [3.664, 2.31, 20.544], [9.004, 5.661, 18.425], [7.506, 7.552, 21.024], [3.757, 2.162, 18.358], [1.135, 5.801, 20.733], [7.707, 0.552, 18.836], [4.357, 1.304, 16.557], [8.001, 7.536, 18.881], [8.798, 2.347, 18.266], [8.871, 4.06, 22.5], [3.667, 9.3, 20.538], [1.134, 2.302, 20.733], [2.427, 0.462, 18.951], [5.097, 7.59, 18.835], [5.242, 6.067, 16.836], [10.251, 0.726, 18.493], [2.666, 0.734, 15.434], [9.415, 2.271, 16.431], [10.166, 9.301, 22.129], [3.881, 5.817, 18.368], [0.816, 7.55, 22.55], [0.81, 0.554, 22.552], [4.916, 2.302, 22.129], [4.997, 0.496, 18.78], [0.814, 4.05, 22.55], [4.849, 3.919, 18.112], [3.623, 7.553, 22.492], [3.824, 9.311, 18.406], [10.165, 2.303, 22.127], [6.503, 7.572, 17.402], [7.043, 0.725, 15.247], [6.322, 0.476, 17.134], [6.39, 9.301, 20.73], [8.913, 5.804, 20.542], [1.909, 1.825, 12.524], [9.409, -0.148, 15.448], [0.674, 4.889, 11.561], [0.933, 4.386, 13.502], [9.924, 6.694, 13.78], [0.787, 1.066, 14.966], [1.202, 1.024, 18.171], [4.256, 1.549, 10.724], [0.133, 6.098, 17.324], [1.93, 2.104, 17.252], [0.105, 2.354, 15.506], [7.669, 4.158, 18.855], [4.917, 8.916, 14.615]]}, "run_times": ["melt and quench of 2 cells with the learned potential PET-MAD, 64 runs (157 atoms): 2,013 to 5,368 s each on 4 vCPUs (AMD EPYC, Intel Xeon).", "r²SCAN relaxation, 124 runs (157 atoms): 107 to 749 s each on 16 vCPUs (AMD EPYC, Intel Xeon).", "HSE06 single point, 4 runs (157 atoms): 592 to 692 s each on 16 vCPUs (AMD EPYC)."]}